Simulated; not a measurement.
{"formula": "BaCo(SeO4)2", "space_group": "R-3", "property": "effective masses", "method": {"name": "r²SCAN+U without spin–orbit coupling or phonons, as the bare bands' conductivity masses, averaged over each edge's carriers at 300 K", "program": "The DFT code and BoltzTraP2 26.3.1"}, "notes": ["A carrier's mass is the harmonic mean over directions.", "The distance to the next band is the least at one k-point, among the states within 0.1 eV of the edge.", "A density-of-states mass is that of one band with both spins which would hold as many carriers.", "The moments are held in their order, which a real crystal may have lost at 300 K. Another order, even of nearly the same energy, can halve or double a heavy mass.", "Values are capped at 50 mₑ. A heavier mass is only rough, and the interpolation's noise can make it far too light.", "These masses can depend strongly on the U, and with the same U two codes differed by a quarter in one of our tests. Real carriers in such a crystal may hop as small polarons, which are left out.", "Coordinates of k are in the reciprocal axes of the conventional cell.", "The remaining notes are on the crystal's structure and ground state.", "In our tests on oxides, the gap in r²SCAN with a U missed measured ones by 0.5 eV on average, and was about as often too wide as too narrow.", "r²SCAN+U can choose the wrong magnetic order, or give one to a crystal that really has none."], "caution": "Some of these results are doubtful; see the notes after them.", "values": {"electron_mass_mₑ": 0.55, "electron_masses_by_direction_mₑ": {"in the ab plane": 0.51, "along c": 0.65}, "electron_density_of_states_mass_mₑ": 0.36, "effective_density_of_conduction_states_at_300_K_per_cm3": 5.4e+18, "conduction_bottom_at": "Γ", "distance_to_the_next_conduction_band_of_its_spin_eV": 0.5, "distance_to_the_conduction_bottom_of_the_other_spin_eV": 0.06, "hole_mass_mₑ": 5.9, "hole_masses_by_direction_mₑ": {"in the ab plane": 4.0, "along c": "over 50"}, "hole_density_of_states_mass_mₑ": 9.6, "effective_density_of_valence_states_at_300_K_per_cm3": 7.5e+20, "valence_top_at": "zone-boundary point k = (0.5, 0, 0.5)", "distance_to_the_next_valence_band_of_its_spin_eV": 0.07, "distance_to_the_valence_top_of_the_other_spin_eV": 0.36}, "structure": {"cell": {"a": 5.044, "c": 22.471}, "sites": [["Ba", "3a", 0, 0, 0], ["Co", "3b", 0, 0, 0.5], ["Se", "6c", 0, 0, 0.2415], ["O", "6c", 0, 0, 0.315], ["O", "18f", 0.0143, 0.3562, 0.8881]], "relaxed_in": "r²SCAN+U (U = 2.3 eV on Co)", "starting_structure": "a calculated one from the Alexandria database"}, "ground_state": {"method": "r²SCAN+U", "program": "dft", "energy_above_hull_meV_per_atom": 23, "magnetic_order": "ferromagnetic", "kind_of_order_is_decided_in_this_method": false}, "notes_on_the_results": {"notes": ["Holes, whose edge lies at the zone-boundary point k = (0.5, 0, 0.5): 3.97 mₑ in the ab plane and 570 along c, with a harmonic mean of 5.93. Their density-of-states mass, that of one band with both spins which would hold as many carriers as all their valleys do, is 9.61 mₑ. At the edge's own wavevector, the next band of its spin lies 0.28 eV lower. Among the states within 0.1 eV of the edge, that vertical distance falls to about 0.07 eV. The other spin's edge lies about 0.36 eV lower.", "The remaining notes are on the crystal's structure and ground state.", "The magnetic order is undecided, since the lowest states are too close to rank with confidence."], "on_the_method": {"known_error": "We have no test on magnets or on bands as narrow as its holes', whose masses depend strongly on the functional and the U, and whose real carriers often hop as small polarons."}}, "run_times": {"this_property": ["r²SCAN+U single point with band energies, 6 runs (12 atoms, 256 k-points, spin-polarised): from 9 s (bands at 1 k-point) to 23 s (bands at 299 k-points) on 16 vCPUs (AMD EPYC), summing to 1.8 min.", "BoltzTraP2, band interpolation and Boltzmann transport (12 atoms, 5 bands, 385 irreducible k-points): 7 s on 4 vCPUs (AMD EPYC).", "Together these used 29 vCPU-minutes."]}}